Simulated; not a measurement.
{"formula": "ScRh2Sb", "space_group": "P4/mmm", "property": "orbital make-up of the electronic states", "method": {"name": "r²SCAN, with Löwdin's projections of the states", "program": "our DFT code", "known_error": "In our tests on 61 crystals, our DFT code and VASP agreed within 0.05 eV on a centre and 1 point on a share nine times in ten, but another choice of orbitals often changes a share by 10 to 60% of itself, and typically moves a centre by 0.1 eV, or by 0.3 for an early metal's d and 0.7 for a metal's p."}, "notes": ["Our DFT code projects the states on free atoms' orbitals, made orthogonal by Löwdin's method, and our own script averages over energy, so counts and shares are approximate.", "A shell's centre is the mean energy of the middle 80% of its filled states, over all its element's atoms, and its marks are the means around their 10% and 90% points. Its count includes its share of the bonds, so a formally empty shell has one too.", "Energies are from the Fermi level, and states are counted down to −12 eV, or −17 for Sc 3d, Sb 5s and Sb 5p. A shell may have gaps between its marks, so its centre is a mean and needn't be a level. Weight in a distant band can pull a mark far out, and the centre too.", "Densities of states are of both spins, and are converged to about 5%, except beside narrow peaks and in dips. Those at the Fermi level are averaged over about 0.1 eV, so beside a steep edge they take in its tail.", "The rest of the states lies in shells that aren't named, such as most elements' outer s, or in no orbital, as between the atoms. Most metals' empty p shells aren't projected on, so their neighbours' counts and shares take in part of that weight.", "The d shell of Sc is wide enough to take in part of the neighbours' states, so its weight in the filled states and at the Fermi level can be too high.", "These states are calculated without spin–orbit coupling, which would split Sb 5p."], "caution": "The crystal's structure or ground state is in some doubt; see the notes after the results.", "values": {"filled_shells": {"Sc 3d": {"electrons_per_atom": 1.8, "centre_eV": -3.16, "lower_mark_eV": -6.3, "upper_mark_eV": -0.8}, "Rh 4d": {"electrons_per_atom": 8.4, "centre_eV": -2.93, "lower_mark_eV": -4.9, "upper_mark_eV": -1.4}, "Sb 5s": {"electrons_per_atom": 1.5, "centre_eV": -10.74, "lower_mark_eV": -11.8, "upper_mark_eV": -4.4}, "Sb 5p": {"electrons_per_atom": 3.3, "centre_eV": -4.82, "lower_mark_eV": -6.4, "upper_mark_eV": -1.6}}, "states_at_the_fermi_level_per_eV_per_atom": 0.76, "mean_states_per_eV_per_atom_in_ranges_from_the_fermi_level": {"−1.5 to 0 eV": 0.43, "−0.3 to 0 eV": 0.62, "0 to 0.3 eV": 0.76, "0 to 1.5 eV": 0.67}, "shares_at_the_fermi_level_percent": {"Rh 4d": 50, "Sc 3d": 16, "Sb 5p": 15, "Sb 5s": 3, "the rest": 17}, "states_at_the_fermi_level_per_eV_per_atom_of_its_element": {"Sc 3d": 0.48, "Rh 4d": 0.75, "Sb 5s": 0.08, "Sb 5p": 0.45}}, "structure": {"cell": {"a": 4.258, "c": 3.676}, "sites": [["Sc", "1a", 0, 0, 0], ["Rh", "2e", 0, 0.5, 0.5], ["Sb", "1c", 0.5, 0.5, 0]], "relaxed_in": "r²SCAN", "starting_structure": "a calculated one from the Open Quantum Materials Database"}, "ground_state": {"method": "r²SCAN", "program": "our DFT code", "energy_above_hull_meV_per_atom": 90, "magnetic_order": "none"}, "notes_on_the_results": {"notes": ["Within 1.5 eV of the Fermi level the density of states, per eV and atom and averaged over about 0.1 eV, is highest (0.85) at +1.25 eV. Within 1.5 eV of the Fermi level it is lowest (0.28) at −1.10 eV.", "The remaining notes are on the crystal's structure and ground state.", "Another structure of this formula, one from OQMD in space group I4/mmm, lies 64 meV per atom below the crystal."]}, "run_times": {"this_property": ["Our DFT code, r²SCAN single point with density of states (4 atoms, 640 k-points, 4,608-point k-mesh for the density of states): 38 s on 4 vCPUs (Intel Xeon)."]}}